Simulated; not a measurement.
{"formula": "VAs", "space_group": "Cmcm", "property": "magnetic ground state among collinear orders", "method": {"name": "r²SCAN", "program": "dft", "known_error": "On metals of V to Ni other than oxides and halides in our tests, it told rightly whether a magnet has a net moment or is an antiferromagnet in 82 of 96, made strong magnets' net moments 14% too large on average, and gave moments to 13 of 22 that have no magnetic order. Its competing phases and elements may have used one too. Put on one zero, their energies agreed within 0.13 meV per atom in nine of ten, but about one magnetic run in fifty ended in another state."}, "notes": ["The moments are spins alone, and a site's is that within a sphere whose radius is about 0.4 of its atom's shortest bond.", "r²SCAN can give a metal moments that are too large, or that the real one lacks, and can choose the wrong order.", "r²SCAN's large moments on V made several metals' volumes over 5% too large in our tests."], "caution": "Some of these results are doubtful; see the notes after them.", "structure": {"cell": {"a": 3.453, "b": 6.127, "c": 6.186}, "sites": [["V", "4a", 0, 0, 0], ["As", "4c", 0, 0.3328, 0.25]], "relaxed_in": "r²SCAN", "starting_structure": "a calculated one from the Materials Project"}, "values": {"magnetic_order": "antiferromagnetic", "kind_of_order_is_decided_in_this_method": true, "net_moment_μB_per_formula_unit": 0.0, "site_moments_μB": {"V": [1.56, -1.56], "As": [0.05, -0.05]}, "list_of_orders": [{"order": "the ground state's order (spins opposed in none of the V–V pairs at 3.09 Å, none at 3.45 Å and all at 3.52 Å)", "energy_meV_per_magnetic_atom": -98}, {"order": "spins opposed in none of the V–V pairs at 3.09 Å, all at 3.45 Å and half at 3.52 Å", "energy_meV_per_magnetic_atom": -86}, {"order": "spins opposed in none of the V–V pairs at 3.09 Å, none at 3.45 Å and half at 3.52 Å", "energy_meV_per_magnetic_atom": -45}, {"order": "spins opposed in half of the V–V pairs at 3.09 Å, all at 3.45 Å and half at 3.52 Å", "energy_meV_per_magnetic_atom": -42}, {"order": "spins opposed in all of the V–V pairs at 3.09 Å, none at 3.45 Å and all at 3.52 Å", "energy_meV_per_magnetic_atom": -11.0}, {"order": "parallel spins", "energy_meV_per_magnetic_atom": 0}]}, "ground_state": {"method": "r²SCAN", "program": "dft", "energy_above_hull_meV_per_atom": 0}, "notes_on_the_results": {"notes": ["By their coarse meshes of k-points, the list's energies can be several meV off.", "The crystal's relaxation moved far from the starting structure.", "The crystal's relaxation began in space group Pnma with 8 atoms in the primitive cell, and ended within 0.03 Å of the higher symmetry of space group Cmcm.", "Spins are parallel out to 3.45 Å, and opposed in all of the V–V pairs at 3.52 Å and in none at 4.64 Å. The spins form alternating (010) layers, 3.1 Å apart.", "This is the lowest state found from 22 collinear starts. The list's distances and energies, per V, are from rougher runs with fewer k-points, on one structure close to the final one. With the two compared states relaxed and with the full k-points, this state lies 92 meV per V below parallel spins. The list leaves out further states, from +122 up.", "By our own fit to the orders' energies, the couplings compete. So a non-collinear order, which this search leaves out, may be lower.", "Parallel spins gain 81 meV per V over the state without moments, to which they first led, when they are relaxed from the opposed order's symmetrised structure and larger moments. That shifts atoms by up to 0.42 Å, and the gain includes any tilts or other moves that come with it. The comparison of the orders is with that state."]}}